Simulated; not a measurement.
{"property": "capture of carriers at a defect's level", "host": "monoclinic HfO₂", "formula": "HfO2", "space_group": "P2_1/c", "defect": "Rh on a site of Hf", "symbol": "Rh_Hf", "level": "(+2/+1)", "series": ["Capture at the levels of Rh_Hf in monoclinic HfO₂", "Capture at the (+2/+1) level of Rh_Hf in monoclinic HfO₂, alone and with a neighbouring defect", "Capture at the (+2/+1) level of defects on a site of Hf in monoclinic HfO₂", "Capture at the (+2/+1) level of Rh on a cation's site, in several hosts"], "method": "Every value is calculated by DFT, and not measured, in our plane-wave PAW DFT code. Each is under its method's name: the screened hybrid HSE06; DD-r²SCAN, which is r²SCAN with a share of 1/ε∞ = 0.22 of unscreened exact exchange; the middle-range hybrid HISS; or plain r²SCAN, whose gap is too narrow. The cell has 144 sites, on r²SCAN's lattice, with one mean-value k-point and smooth cutoffs centred on 510 eV (HSE06 and HISS) and 540 eV (DD-r²SCAN and r²SCAN). Each charge's start came from a search of many sites, shapes and spins in r²SCAN and HSE06. HSE06 relaxed those starts. To find two states that a downhill path joins, one charge's structure is then given the other charge and relaxed. Each method relaxed both states at those spins, and followed each along the line through the minima, with closed shells kept unpolarised. Lower electronic states were searched for at both minima's structures, and not at the other points. The points take a looser SCF tolerance than the default, which moved a test's energy by under 0.2 meV. Where the carrier leaves its orbital on the defect, the difference of the two curves is extended as a straight line. Levels have Kumagai and Oba's correction (Phys. Rev. B 89, 195205), and count from that method's own band edges. The ions beyond the cell are added, as a second vibration that a point charge displaces, to the relaxation energies, Huang–Rhys factors, light, barriers and cross-sections. Cross-sections follow Alkauskas, Yan and Van de Walle (Phys. Rev. B 90, 075202), on each method's anharmonic curves. All take HSE06's electron–phonon coupling with the bands within 26 meV of the edge, uncorrected for the cell's charge, and a point charge's Sommerfeld factor at HSE06's harmonic mean mass. That analysis is by our own code. There is no spin–orbit coupling, dispersion term, vibrational entropy or narrowing of the gap by vibrations.", "lab_check": {"result": "This kind missed most of the marks that were set before it was compared with measurements. Only its levels passed. The figures are HSE06's, mostly for Si, Ge and GaN, and no gate oxide or silicon nitride was checked.", "levels": "Passed in HSE06 and DD-r²SCAN, and missed in the other two. 55 of 57 were found, and missed by 0.13 eV on average (10% of the gap), and by up to 0.67. DD-r²SCAN's missed by 0.13, HISS's by 0.18 and r²SCAN's by 0.28. Differences within a host missed by 0.14 eV, which is 90% of their mean size, though those over 0.2 eV had the right sign in 93% of pairs. The only three in oxides (Ga₂O₃ and ZnO) were all about 0.4 eV too shallow (34 to 71% of their depth). HSE06's gaps of GaN and AlN are 8% too narrow, and the other hybrids' 5 to 16% too wide. Oxides' gaps may be further off.", "relaxation_energies": "Missed. 20 were too large by 0.17 eV on average (53% of the measured mean), as an offset and not a factor, and the other hybrids' were larger still. In GaN about 0.07 eV of that comes from how the measured ones are defined. Changes within a host were good to 28%, and those over 0.1 eV had the right sign in 96% of pairs. Ten phonon energies were 37% too low, largely as they leave out the ions beyond the cell.", "light": "Missed. All 16 energies were too low, by 0.45 eV on average (17%; DD-r²SCAN's missed by 12% and HISS's by 11%) and by up to 1.3 in ZnO, though changes over 0.2 eV within a host all had the right sign. Ten widths in GaN were within 11% on average, but their order was unreliable.", "cross_sections": "Missed badly. 30 of 44 got a value. The 16 that release under three times their relaxation energy were off by a median factor of 10, and by up to 10⁵. The other 14 were off by a median factor of about 6,000, and by up to 10¹⁰ or more, nearly all too low, as were all 7 at attractive centres.", "barriers": "Missed. The cross-sections' own had a value for only 11, which missed by 0.02 eV on average, or as much as their size. Of the 16 classical barriers on the curves, 8 were under 0.1 eV, and the rest were 0.12 to 2.3 eV. So a high barrier or a small cross-section here doesn't show that the real capture is slow."}, "known_error": "A random sample, of 69 levels of 25 defects, was repeated in HSE06 in a cell about twice as large, at one k-point. In gaps over 2 eV the levels moved by 0.3% of the gap on average, the relaxation energies by 1.5% of their mean and the barriers by 5% of theirs. In narrower gaps those were 1.3%, 7% and 27%, the last mostly in a few cases. Cross-sections typically moved under twofold, but at worst by over 10⁵ (in Ge). By the later, fuller set of those repeats, about one in nine distances between the minima, and one in seven Huang–Rhys factors, moved by 10% or more. Searching 26 crossings in all coordinates changed their barriers by about 20% of their mean, and lowered 5 by over 0.1 eV. In a small cell, VASP's HSE06 repeated 172 sums of the two relaxation energies to 0.3% of their mean in the wider gaps, and to 0.5% in the narrower. In one more it ended in another electronic state, and was 55% higher. A barrier that rests on an extended curve is rough. Searching 47 defects again, with three times the random moves, found a state that was over 0.1 eV lower at 5 of their 154 stable charges (3%), all in oxides.", "definitions": "Q is the mass-weighted distance along the straight line from the higher charge's minimum (x = 0) to the lower's (x = 1). A charge's relaxation energy is its energy at the other's structure above its own minimum. Its phonon energy is from the cell's curvature along Q about that minimum, and its Huang–Rhys factor counts the phonons in its relaxation. A barrier on the curves is the least classical energy at which the two states meet, with the carrier at its band's edge. Tunnelling or a crossing off the line can make a real activation energy far lower, and a repulsive centre's field adds to it. Marcus's is (released − λ)²/4λ, for the mean relaxation energy λ, where the two are within twofold. A capture is inverted if it releases more than the final charge's relaxation energy. Light's energies are vertical ones, between the level and that band's edge. They're given where they lie in the gap and both charges keep the carrier on the defect, and don't show that it glows. A width is at half height, for a Gaussian. It takes one vibration along the line for all those in the cell, and so is narrower than they would give wherever soft and stiff ones both take part. A cross-section is for direct capture by many phonons alone, into one final structure, and is the coefficient over √(3kT/m), with the density-of-states mass. It leaves out capture through excited or hydrogen-like states, other vibrations, Auger capture and light, so a real one can be far larger. The carrier is taken to be in its band, though many oxides trap holes by themselves. A host's atom between the sites, with an empty site beside it, has sometimes just swung aside by about 1 Å, with its bonds whole. A small v is a vacancy.", "notes_with_values_in_HSE06_unless_they_name_another_method": ["In this host HSE06 traps a hole with no defect, about 0.11 eV from its band's edge. So a defect binds one only by as much as its level is deeper than that.", "Some of these results are doubtful; see the notes after them."], "band_gap_eV": {"HSE06": 5.72, "DD-r²SCAN": 6.58, "HISS": 6.58, "r²SCAN": 4.59}, "level_above_valence_band_eV": {"HSE06": 0.33, "DD-r²SCAN": 0.81, "HISS": 0.8, "r²SCAN": -0.12}, "distance_between_the_minima_u½Å": {"HSE06": 2.98, "DD-r²SCAN": 3.12, "HISS": 3.24, "r²SCAN": 1.53}, "longest_move_of_an_atom_Å": {"HSE06": 0.13, "DD-r²SCAN": 0.13, "HISS": 0.14, "r²SCAN": 0.1}, "part_of_each_relaxation_energy_from_ions_beyond_the_cell_eV": 0.28, "states": [{"charge": 2, "net_spin_μB": 3, "structure_in_HSE06": "One Rh lies on a 7-fold site of Hf, with 6 O at 1.84 to 2.13 Å.", "relaxation_is_a_rough_one_from_an_extended_curve_in": "HSE06, DD-r²SCAN and r²SCAN", "relaxation_energy_eV": {"HSE06": 0.94, "DD-r²SCAN": 1.1, "HISS": 1.22, "r²SCAN": 0.45}, "phonon_energy_meV": {"HSE06": 26, "DD-r²SCAN": 27, "HISS": 28, "r²SCAN": 26}, "Huang_Rhys_factor": {"HSE06": 29.0, "DD-r²SCAN": 34.0, "HISS": 37.0, "r²SCAN": 10.0}}, {"charge": 1, "net_spin_μB": 2, "structure_in_HSE06": "One Rh lies on a 7-fold site of Hf, with 6 O at 1.84 to 2.14 Å.", "relaxation_energy_eV": {"HSE06": 1.15, "DD-r²SCAN": 1.24, "HISS": 1.33, "r²SCAN": 0.54}, "phonon_energy_meV": {"HSE06": 30, "DD-r²SCAN": 30, "HISS": 30, "r²SCAN": 30}, "Huang_Rhys_factor": {"HSE06": 33.0, "DD-r²SCAN": 36.0, "HISS": 38.0, "r²SCAN": 12.0}}], "electron_capture": {"reaction": "Rh_Hf(+2) + e⁻ → Rh_Hf(+1)", "centre": "attractive", "energy_released_eV": {"HSE06": 5.39, "DD-r²SCAN": 5.77, "HISS": 5.78, "r²SCAN": 4.71}, "barrier_rests_on_an_extended_curve_in": "HSE06, DD-r²SCAN, HISS and r²SCAN", "barrier_on_the_curves_eV": {"HSE06": "over 2.5", "DD-r²SCAN": "over 2.5", "HISS": "over 2.5", "r²SCAN": "over 2.5"}, "Marcus's_barrier_eV": {"HSE06": "over 2.5", "DD-r²SCAN": "over 2.5", "HISS": "over 2.5", "r²SCAN": "over 2.5"}, "emitted_light_eV": {"HSE06": 4.23, "DD-r²SCAN": 4.53, "HISS": 4.45, "r²SCAN": 4.17}, "its_width_at_0_K_eV": {"HSE06": 0.52, "DD-r²SCAN": 0.53, "HISS": 0.54, "r²SCAN": 0.43}, "doubts_on_the_cross_section": "In HSE06 the capture releases over three times its relaxation energy, where one vibration gives far too little, and other routes usually take over. The coupling along the line is very weak, as it is where symmetry forbids it, so other vibrations, or a band just past the edge, may carry the capture. An attractive centre often captures much faster through its hydrogen-like states.", "direct_multiphonon_cross_section_at_300_K_cm²": {"HSE06": "under 1e-24", "DD-r²SCAN": "under 1e-24", "HISS": "under 1e-24", "r²SCAN": "under 1e-24"}, "in_HSE06": {"coupling_eV_per_u½Å": 0.0016, "coupling_taken_at": "Rh_Hf(+2)", "Sommerfeld_factor_at_300_K": 21.0}}, "hole_capture": {"reaction": "Rh_Hf(+1) + h⁺ → Rh_Hf(+2)", "centre": "repulsive", "energy_released_eV": {"HSE06": 0.33, "DD-r²SCAN": 0.81, "HISS": 0.8, "r²SCAN": -0.12}, "barrier_rests_on_an_extended_curve_in": "DD-r²SCAN", "barrier_on_the_curves_eV": {"DD-r²SCAN": 0.02, "HISS": 0.04}, "Marcus's_barrier_eV": {"HSE06": 0.12, "DD-r²SCAN": 0.03, "HISS": 0.04, "r²SCAN": 0.19}, "absorbed_light_that_frees_the_carrier_eV": {"HSE06": 1.49, "DD-r²SCAN": 2.05, "HISS": 2.13, "r²SCAN": 0.42}, "direct_multiphonon_cross_section_at_300_K_cm²": {"HSE06": 1.3e-20, "DD-r²SCAN": 5e-19, "HISS": 2.5e-19, "r²SCAN": 1.1e-22}, "its_range_among_the_hybrids_in_decades": 1.6, "in_HSE06": {"coupling_eV_per_u½Å": 0.0047, "coupling_taken_at": "Rh_Hf(+2)", "Sommerfeld_factor_at_300_K": 0.0014, "coefficient_at_300_K_cm³_per_s": 8.7e-14, "cross_section_cm²": {"150 K": 3e-22, "450 K": 8e-20}, "its_activation_energy_near_300_K_eV": 0.13}}, "agreement_between_methods": {"the_level_lies": {"in the gap's lower half": "HSE06, DD-r²SCAN and HISS", "outside the gap": "r²SCAN"}, "the_lower_barrier_on_the_curves_is": {"the hole's": "HSE06, DD-r²SCAN, HISS and r²SCAN"}, "the_electron's_capture_is": {"inverted": "HSE06, DD-r²SCAN, HISS and r²SCAN"}, "the_hole's_capture_is": {"not inverted": "HSE06, DD-r²SCAN, HISS and r²SCAN"}, "range_of_λ_among_the_hybrids_as_percent_of_its_mean": 19}, "atoms_in_HSE06": {"orbital_that_takes_the_carrier": "By Löwdin's projections at x = 0.5 and one k-point, which can make like atoms differ, it has 60% on O7 (mostly p), 9% on O8 (mostly p) and 6% on O1 (mostly p), and 3% on the half of the atoms that is furthest from the defect.", "bonds_and_near_distances_that_change_most_Å_from_+2_to_+1": ["O7–Hf2 2.190 → 2.052", "O1–Hf4 2.456 → 2.335", "Hf3–O7 2.154 → 2.059", "O7–Hf1 2.212 → 2.120", "Hf5–O6 2.446 → 2.374", "Hf1–O9 2.013 → 2.082"], "columns": "atom | place at x = 0, in Å from the defect's middle | move to x = 1, in Å | moments at x = 0 and 1, in μB | Bader charges likewise", "nearest_atoms": ["Rh1 | 0.00 0.00 0.00 | -0.03 0.01 0.01 | 1.12 1.12 | 1.92 1.92", "O1 | -0.81 1.35 0.95 | -0.11 0.00 -0.05 | 0.46 0.43 | -0.95 -0.96", "O2 | -0.64 0.71 -1.64 | -0.01 -0.01 -0.01 | 0.11 0.09 | -1.09 -1.10", "O3 | -1.59 -1.02 -0.08 | -0.01 -0.02 -0.01 | 0.13 0.12 | -1.10 -1.11", "O4 | 1.07 -1.40 -0.94 | 0.00 0.00 -0.01 | 0.06 0.04 | -1.25 -1.27", "O5 | 1.61 1.16 -0.63 | -0.02 -0.01 -0.02 | 0.03 0.02 | -1.27 -1.28", "O6 | 0.77 -1.15 1.61 | -0.04 -0.06 -0.02 | 0.07 0.03 | -1.26 -1.28", "O7 | 1.44 1.30 2.08 | -0.06 0.02 0.01 | 0.72 0.00 | -0.87 -1.35", "Hf1 | 2.36 2.72 0.65 | -0.05 -0.06 0.08 | 0.01 0.00 | 2.77 2.79", "Hf2 | -0.32 2.28 2.94 | 0.07 -0.04 -0.02 | 0.01 0.01 | 2.78 2.77", "Hf3 | 1.91 -0.38 3.35 | -0.03 0.10 -0.07 | 0.01 0.00 | 2.77 2.77", "Hf4 | -2.85 2.70 0.67 | 0.02 -0.01 0.01 | 0.01 0.01 | 2.77 2.77", "Hf5 | -0.36 -2.92 2.87 | 0.02 0.02 -0.01 | 0.00 0.00 | 2.77 2.77", "O8 | 3.04 3.31 2.58 | 0.09 0.10 -0.02 | 0.08 0.00 | -1.32 -1.35", "O9 | 3.52 4.21 -0.04 | -0.01 -0.04 0.00 | 0.00 0.00 | -1.35 -1.36"]}, "curves_in_HSE06": {"columns": "x | Q in u½Å | the cell's energy in eV above its own minimum, of Rh_Hf(+2) | of Rh_Hf(+1). Brackets mark a point that the curve leaves out, as one charge's electrons are changing their state there or before it, and a dash one that wasn't obtained.", "points": ["-1.88 | -5.59 | 2.592 | –", "-1.37 | -4.09 | 1.397 | –", "-0.90 | -2.68 | 0.600 | –", "-0.44 | -1.31 | 0.144 | (1.237)", "0.00 | 0.00 | 0.000 | 0.868", "0.25 | 0.74 | 0.045 | 0.497", "0.50 | 1.49 | 0.177 | 0.225", "0.75 | 2.23 | 0.381 | 0.057", "1.00 | 2.98 | (0.517) | 0.000", "1.39 | 4.15 | (0.664) | 0.147", "1.79 | 5.33 | (1.108) | 0.611", "2.18 | 6.50 | (1.885) | 1.413", "2.58 | 7.69 | (3.058) | 2.616"]}, "host_crystal": {"primitive_cell_Å": ["5.1136 0.0000 -0.0068", "0.0000 5.1816 0.0000", "-0.8647 0.0000 5.2237"], "supercell_matrix": [[-1, 2, -1], [1, 2, 1], [2, -1, -1]], "nearest_image_Å": 12.4, "means_over_directions_in_r²SCAN": {"optical_permittivity": 4.55, "static_permittivity": 17.6, "mean_longitudinal_optical_phonon_meV": 83}, "masses_of_one_band_and_valley_in_HSE06": {"electron": {"density_of_states": 1.6, "harmonic_mean": 1.3}, "hole": {"density_of_states": 3.1, "harmonic_mean": 2.7}}}, "notes_on_the_results": {"notes_with_values_in_HSE06_unless_they_name_another_method": ["The search for starts, in HSE06 or r²SCAN, met a state well under its own lowest Rh_Hf(+2), at this charge or another, in which the host had rearranged further or another defect had formed. That state wasn't taken as a start.", "In the search for starts Rh_Hf(+2) had another spin within 0.1 eV, so its spin is undecided.", "In the search for starts Rh_Hf(+1) had another spin within 0.1 eV, so its spin is undecided.", "At the other charge's structure Rh_Hf(+1) has a lower electronic state than the one whose values are given: by 0.09 eV in DD-r²SCAN (net spin 2 μB) and 0.26 eV in HISS (net spin 2 μB).", "In r²SCAN the level lies outside the gap, so one of the two charges would give up its carrier to a band.", "With no defect, this host traps two holes in HSE06 as an O–O bond, and this level is little deeper than that, if at all. "]}, "run_times": ["HSE06 relaxation and search for lower electronic states in our DFT code, 3 runs (144 atoms): 51 to 55 s each on one H200.", "HSE06 in our DFT code: both charges' relaxations, the points of both curves, and the searches for lower electronic states (144 atoms): 419 s on one H200.", "HSE06 relaxation of the perfect supercell, and band edges in the primitive cell, in our DFT code (144 atoms): 19 s on one H200.", "HSE06 electron–phonon couplings with the band edges in our DFT code (144 atoms): 121 s on one H200.", "DD-r²SCAN in our DFT code: both charges' relaxations, the points of both curves, and the searches for lower electronic states (144 atoms): 518 s on one H200.", "DD-r²SCAN relaxation of the perfect supercell, and band edges in the primitive cell, in our DFT code (144 atoms): 17 s on one H200.", "HISS in our DFT code: both charges' relaxations, the points of both curves, and the searches for lower electronic states (144 atoms): 467 s on one H200.", "HISS relaxation of the perfect supercell, and band edges in the primitive cell, in our DFT code (144 atoms): 49 s on one H200.", "r²SCAN in our DFT code: both charges' relaxations, the points of both curves, and the searches for lower electronic states (144 atoms): 1,354 s on 32 vCPUs (AMD EPYC).", "r²SCAN relaxation of the perfect supercell, and band edges in the primitive cell, in our DFT code (144 atoms): 20 s on 32 vCPUs (AMD EPYC)."]}